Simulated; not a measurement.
{"formula": "BaLaAuSeS2", "space_group": "Cmcm", "property": "point defect", "of": {"defect": "interstitial H"}, "method": {"name": "HSE06 supercell at one k-point, with the atoms held where r²SCAN+rVV10 left them after a search in PBEsol, and corrected for its size", "program": "VASP 6.6.1, with our DFT code for the band gap and the permittivities, and pydefect 0.10.1 for the correction", "known_error": "Hydrogen's levels were 0.09 eV from measured ones on average in eight semiconductors."}, "notes": ["Charges from +1 to −1 were calculated, in a supercell of 60 atoms whose images lie 10.9 Å apart. There, at one mean-value k-point, away from Γ, VASP relaxed twelve defect structures with PBEsol, and then, with r²SCAN+rVV10, the best at each charge that the defect held. A relaxation stops, often at its first step in the second functional, once it is predicted to gain under 4 meV more in the first or 8 meV in the second, and that gain is counted. One that runs out of steps may have up to 50 meV left. The size correction (after Kumagai and Oba) uses a static permittivity of 12.2 to 19.1 by axis.", "Only its likeliest places were calculated, so a lower one may have been missed. Only the nearest neighbours are listed, so longer bonds may be left out.", "The remaining notes are on the crystal's structure and ground state.", "The gap in r²SCAN+rVV10 is typically 20 to 30% too narrow, by our tests."], "caution": "Some of these results are doubtful; see the notes after them.", "values": {"host_band_gap_eV": 2.43, "stable_charges": [1, -1], "transition_levels": [{"charges": "+1/-1", "above_valence_band_eV": 1.61, "below_conduction_band_eV": 0.82}]}, "structure": {"cell": {"a": 4.231, "b": 13.939, "c": 10.941}, "sites": [["Ba", "4c", 0, 0.2414, 0.25], ["La", "4a", 0, 0, 0], ["Au", "4c", 0, 0.5334, 0.25], ["Se", "4c", 0, 0.9139, 0.25], ["S", "8f", 0, 0.3636, 0.5637]], "relaxed_in": "r²SCAN+rVV10", "starting_structure": "a calculated one from the Open Quantum Materials Database"}, "ground_state": {"method": "r²SCAN+rVV10", "program": "our DFT code", "energy_above_hull_meV_per_atom": 44, "magnetic_order": "none"}, "notes_on_the_results": {"notes": ["VASP then ran HSE06 on four of the defect's structures and on the perfect cell, with the atoms held. Those are the states that were stable in r²SCAN or might become so, and the hybrid hasn't tested any other charge. The valence-band top is the perfect cell's highest level, moved by r²SCAN's step from its k-point to the true top, and the gap of 2.4 eV is HSE06's by our DFT code. These values leave out spin–orbit coupling, which narrows the ground state's gap by 0.02 eV.", "As the Fermi level rises through the gap, the defect's charge goes from +1 to −1. (+1/−1) lies 1.61 eV above the valence-band top and 0.82 eV below the conduction-band bottom. It takes more than one electron at once (negative U), and there the charge 0 lies 0.46 eV higher.", "Counting from the valence-band top, the study from r²SCAN+rVV10's energies, in the same gap, has (+1/−1) at 1.47 eV.", "At a charge of +1, it has 1 S at 1.35 Å. At a charge of −1, it has 1 Au at 1.67 Å and 2 La at 2.41 Å.", "Much of the conduction-band bottom lies on La, whose 4f levels r²SCAN+rVV10 misplaces, so the defect's levels are less sure than usual.", "HSE06 often makes so wide a gap too narrow, by a few tenths of an eV or, in the widest, by over 2 eV, so levels may lie further from one edge or both than is given, and one just inside the true gap may be missed."]}, "run_times": {"this_property": ["Our DFT code, r²SCAN single point, 2 runs (12 atoms): 14 s (48 k-points) and 22 s (144 k-points) on 4 vCPUs (AMD EPYC).", "Our DFT code, r²SCAN single point with band energies (12 atoms, 48 k-points, bands at 52 k-points): 9 s on 16 vCPUs (AMD EPYC).", "Our DFT code, r²SCAN single point with band energies, 2 runs (12 atoms, 48 k-points, bands at 8 k-points): 10 to 19 s each on 4 vCPUs (AMD EPYC).", "Our DFT code, HSE06 single point with band energies (12 atoms, 48 k-points, bands at 2 k-points): 3.4 min on 16 vCPUs (AMD EPYC).", "Our DFT code, r²SCAN single point with band energies (12 atoms, 81 k-points, bands at 4 k-points): 12 s on 4 vCPUs (AMD EPYC).", "Our DFT code, r²SCAN DFPT Γ-point phonons, permittivity and Born charges with their ground state (12 atoms, 81 k-points, further k-points of its own for the field's response): 57 s on 16 vCPUs (AMD EPYC).", "pydefect, finite-size charge corrections, 19 runs: 2 to 4 s each on 4 vCPUs, summing to 43 s.", "Its runs, timed or not, include those on the perfect crystal, and the semilocal search for the defect's structures."]}}